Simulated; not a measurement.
{"formula": "Cs2LiVS4", "space_group": "Fddd", "property": "effective masses", "method": {"name": "r²SCAN+rVV10 without spin–orbit coupling or phonons, as the bare bands' conductivity masses, averaged over each edge's carriers at 300 K", "program": "The DFT code and BoltzTraP2 26.3.1", "known_error": "In our tests against HSE06 with spin–orbit coupling, r²SCAN's mean masses were 8% off for the electrons of 12 semiconductors and 13% off for the holes of nine, which were mostly too light."}, "notes": ["A carrier's mass is the harmonic mean over directions.", "The distance to the next band is the least at one k-point, among the states within 0.1 eV of the edge.", "The remaining notes are on the crystal's structure and ground state.", "A crystal with this formula and space group has been made, but this one began from another, predicted structure, and needn't have the same arrangement of atoms.", "The gap in r²SCAN+rVV10 is typically 20 to 30% too narrow, by our tests."], "values": {"electron_mass_mₑ": 1.9, "electron_masses_by_direction_mₑ": {"along a": 1.3, "along b": 2.1, "along c": 3.2}, "electron_density_of_states_mass_mₑ": 2.2, "effective_density_of_conduction_states_at_300_K_per_cm3": 8.3e+19, "conduction_bottom_at": "Γ", "distance_to_the_next_conduction_band_eV": 0.0, "hole_mass_mₑ": 2.5, "hole_masses_by_direction_mₑ": {"along a": 1.5, "along b": 2.7, "along c": 6.1}, "hole_density_of_states_mass_mₑ": 4.8, "effective_density_of_valence_states_at_300_K_per_cm3": 2.7e+20, "valence_top_at": "Γ", "distance_to_the_next_valence_band_eV": 0.0}, "structure": {"origin_choice": 2, "cell": {"a": 5.76, "b": 13.563, "c": 24.167}, "sites": [["Cs", "16g", 0.125, 0.125, 0.3005], ["Li", "8a", 0.125, 0.125, 0.125], ["V", "8b", 0.125, 0.125, 0.625], ["S", "32h", 0.0949, 0.2836, 0.8247]], "relaxed_in": "r²SCAN+rVV10", "starting_structure": "a calculated one from the Alexandria database"}, "ground_state": {"method": "r²SCAN+rVV10", "program": "dft", "energy_above_hull_meV_per_atom": 19, "magnetic_order": "none"}, "notes_on_the_results": {"notes": ["The remaining notes are on the crystal's structure and ground state.", "The crystal lies 19 meV per atom above another structure of this formula, a measured one (COD 1535637) in space group Fddd too but with its atoms arranged differently."]}, "run_times": {"this_property": ["r²SCAN+rVV10 single point with band energies, 5 runs (16 atoms, 20 k-points): from 8 s (bands at 40 k-points) to 41 s (bands at 320 k-points) on 16 vCPUs (Intel Xeon), summing to 2.2 min.", "BoltzTraP2, band interpolation and Boltzmann transport (16 atoms, 10 bands, 338 irreducible k-points): 4 s on 4 vCPUs (AMD EPYC).", "Together these used 36 vCPU-minutes."]}}